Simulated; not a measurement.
{"formula": "Sc6Rh2In", "space_group": "Immm", "property": "a calculation that gave no result", "of": {"calculation": "magnetocrystalline anisotropy", "settings": {"functional": "r2SCAN", "self-consistent": false}}, "method": {"name": "magnetocrystalline anisotropy, for the crystal as relaxed in r²SCAN", "program": "dft"}, "caution": "The crystal's structure or ground state is in some doubt; see the notes after the results.", "structure": {"cell": {"a": 8.823, "b": 8.97, "c": 9.694}, "sites": [["Sc", "8l", 0, 0.2928, 0.2381], ["Sc", "8m", 0.1983, 0, 0.1725], ["Sc", "8n", 0.289, 0.3139, 0], ["Rh", "4g", 0, 0.1631, 0], ["Rh", "4i", 0, 0, 0.3638], ["In", "2b", 0, 0.5, 0.5], ["In", "2d", 0.5, 0, 0.5]], "relaxed_in": "r²SCAN", "starting_structure": "a calculated one from the Alexandria database"}, "ground_state": {"method": "r²SCAN", "program": "dft", "energy_above_hull_meV_per_atom": 29, "magnetic_order": "ferromagnetic", "kind_of_order_is_decided_in_this_method": false}, "notes_on_the_results": {"notes": ["The anisotropy is not settled, since the spins' response to spin–orbit coupling could not be solved.", "The remaining notes are on the crystal's structure and ground state.", "DFT often gives a metal weak moments that the real one lacks, so this one's may not be real."]}, "run_times": {"this_calculation": ["r²SCAN single point with force-theorem magnetic anisotropy, stopped by an error (18 atoms, 108 k-points, spin-polarised): 94 s on 16 vCPUs (AMD EPYC)."]}}